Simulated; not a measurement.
{"molecule": "GaF3(PMe3)", "what": "The cross section and rate for the ionisation of trifluoro(trimethylphosphine)gallium by electrons, with its polarisability, in the gas", "formula": "C3H9F3GaP", "ligands": {"PMe3": "trimethylphosphine"}, "about": "Each species is calculated as one molecule in vacuum, in its lowest form found. Molecules are chosen to fill series, and some have never been made.", "series": ["The ions of MF3(PMe3), in the gas", "The ions of Ga(PMe3)X3, in the gas", "The ions of GaF3L (L neutral), in the gas"], "method": {"structure": "The lowest form found of the neutral, a singlet, from starts that the learned potential OrbMol-v2 proposed. It was relaxed in ωB97X-D3(BJ), in PySCF.", "cross_section": "The binary-encounter-Bethe (BEB) model of Kim and Rudd (Phys. Rev. A 50, 3954), a formula with no fitted constant, on the binding and kinetic energies of Hartree–Fock orbitals from PySCF 2.15.1. Those are in def2-TZVP. The level with the largest share (94%) of the orbital that ωB97X-D3(BJ)'s ion lacks is moved to ωB97M-V's vertical ionisation energy, as is any that lies above that, and the others keep Hartree–Fock's energies, which are often too deep. The rates depend strongly on those levels, so they're rougher than the peak. It's the total over all the ions that a collision gives, but leaves out excitation followed by autoionisation. Orbitals of like energies are listed together. Atoms beyond Ne have that basis uncontracted, and SBKJC core potentials, after Huo and Kim (Chem. Phys. Lett. 319, 576). Ionisation from those cores is left out.", "on_G₀W₀'s_levels": "The same sum, on ωB97X-D3(BJ)'s orbitals in that basis, with their binding energies from PySCF's G₀W₀ (density-fitted, by analytic continuation), and with no level moved. Each estimates a band of the photoelectron spectrum, without spin–orbit coupling, though beyond about 20 eV a real band often breaks up into satellites. Levels that DFT puts deeper than 40 eV only keep DFT's energies, and are marked so. A level's make-up is Löwdin's, in the free atoms' orbitals.", "dipole_and_polarisability": "ωB97M-V without its VV10 term, in PySCF, with all electrons in x2c-TZVPPall and diffuse functions. The polarisability is the electronic part alone, from the dipole in small static fields."}, "checks_against_measurements": ["On 13 measured peak cross sections of main-group molecules (etchants, CO2 and halides of Si, Ga, Ge and Sn), BEB on Hartree–Fock's levels is off by a mean of 1.54 Å² (20.6%), and it misses the limits that were set beforehand (20% in values, 50% in their differences, and 85% of those with the right sign). Its mean signed error is -9.8%, and its largest is 3.71 Å². Its differences between related molecules are 38% off, and 10 of the 11 that are clearly not zero have the right sign. On those 13, BEB on G₀W₀'s levels is off by 22.7%, and misses the limits too. On 7 more (alcohols, oxides of nitrogen and C2H2), which are too few to judge, the two are off by 12.5% and 20.6%, or 16.1% and 19.5% with a rough value for SiMe4.", "The rates, and the cross sections away from the peak, aren't checked.", "On 240 measured photoelectron bands up to 20 eV, of 50 small closed-shell molecules with no metal (matched in order), G₀W₀ is off by a mean of 0.24 eV (1.6%) and at most 1.0 eV, which passes the limit of 3% that was set beforehand. On 58 measured first bands of closed shells, many with heavy atoms, G₀W₀ is off by a mean of 0.15 eV (1.3%) and at most 0.5 eV, which passes the limit of 3% that was set beforehand. Radicals' aren't checked.", "On 16 measured polarisabilities (of hydrides, halides, three metallocenes and OsO4), ωB97M-V is off by a mean of 0.31 Å³ (3.6%), which passes the limit of 6% that was set beforehand, as do its trends. It had no case like this one, so this counts as unchecked."], "vertical_ionisation_energy_eV": {"ωB97M-V": 10.67, "PBE0-D3(BJ)": 10.4, "r²SCAN-D4": 10.08, "B2GP-PLYP-D3(BJ)": 10.69}, "Hartree–Fock_orbitals_[binding_eV,kinetic_eV,electrons]": [[11.8, 40.2, 2, "moved to the ionisation energy"], [14.3, 29.5, 4], [15.3, 87.4, 10], [16.0, 33.5, 2], [16.2, 67.2, 4], [16.3, 68.4, 2], [16.6, 37.8, 4], [17.3, 25.0, 4], [17.6, 43.3, 2], [18.3, 48.7, 2], [21.3, 24.3, 2], [27.0, 33.7, 4], [29.6, 27.1, 2], [32.0, 347.0, 10], [40.6, 107.2, 6], [123.2, 166.6, 6], [179.1, 88.4, 2], [306.8, 435.9, 6], [713.2, 1013.4, 6]], "BEB_cross_section_Å²": {"12 eV": 0.132, "15 eV": 0.507, "20 eV": 3.09, "30 eV": 8.24, "50 eV": 13.5, "70 eV": 15.2, "100 eV": 15.6, "200 eV": 13.5, "500 eV": 8.54, "1000 eV": 5.38}, "its_peak": {"eV": 93, "Å²": 15.7}, "BEB_rate_coefficient_for_Maxwellian_electrons_m³_per_s": {"kT = 2 eV": {"value": 1.1e-16, "with_the_methods'_highest_and_lowest_ionisation_energies": [1e-16, 1.4e-16]}, "kT = 3 eV": {"value": 1.2e-15, "with_the_methods'_highest_and_lowest_ionisation_energies": [1.2e-15, 1.4e-15]}, "kT = 5 eV": {"value": 1.1e-14, "with_the_methods'_highest_and_lowest_ionisation_energies": [1.1e-14, 1.2e-14]}, "kT = 10 eV": {"value": 7.8e-14, "with_the_methods'_highest_and_lowest_ionisation_energies": [7.8e-14, 8.1e-14]}}, "on_G₀W₀'s_levels": {"G₀W₀_levels_[binding_eV,kinetic_eV,electrons,make-up]": [[11.0, 53.9, 2, "38% P 3p, 31% F 2p"], [13.2, 90.3, 10, "98% F 2p"], [13.5, 34.5, 4, "57% C 2p"], [14.0, 67.7, 2, "75% F 2p"], [14.3, 76.4, 4, "84% F 2p"], [15.1, 28.4, 2, "60% C 2p, 38% H 1s"], [15.6, 27.3, 4, "60% C 2p, 35% H 1s"], [16.0, 58.6, 2, "55% F 2p"], [16.3, 24.7, 4, "58% C 2p, 28% H 1s"], [16.9, 28.9, 2, "42% C 2p, 20% H 1s"], [19.4, 26.4, 2, "33% C 2p, 24% P 3s"], [23.9, 35.4, 4, "52% C 2s, 35% H 1s"], [25.9, 36.2, 2, "37% C 2s, 25% P 3s"], [26.3, 344.6, 10, "96% Ga 3d"], [34.5, 107.5, 6, "88% F 2s"], [105.1, 165.4, 6, "100% Ga 3p", "DFT's"], [155.9, 87.8, 2, "100% Ga 3s", "DFT's"], [280.8, 435.5, 6, "99% C 1s", "DFT's"], [671.6, 1012.9, 6, "100% F 1s", "DFT's"]], "BEB_cross_section_Å²": {"12 eV": 0.0751, "15 eV": 0.886, "20 eV": 4.43, "30 eV": 10.4, "50 eV": 16.1, "70 eV": 17.8, "100 eV": 18.1, "200 eV": 15.4, "500 eV": 9.73, "1000 eV": 6.12}, "its_peak": {"eV": 89, "Å²": 18.2}, "BEB_rate_coefficient_for_Maxwellian_electrons_m³_per_s": {"kT = 2 eV": 1.4e-16, "kT = 3 eV": 1.7e-15, "kT = 5 eV": 1.5e-14, "kT = 10 eV": 9.9e-14}, "agreement": "Its first level, at 11.00 eV, is 3% above ωB97M-V's vertical ionisation energy. Its peak is 16% above that on Hartree–Fock's levels, and its rate at kT = 3 eV is 40% above theirs."}, "in_ωB97M-V": {"dipole_moment_D": 8.78, "mean_polarisability_Å³": 13.1}, "atoms_in_ωB97X-D3(BJ)_Å": "Ga 0.000 0.000 0.000; F -1.418 -0.219 1.042; F -0.250 1.073 -1.393; F 1.535 0.240 0.859; C 1.628 -2.019 -2.274; P 0.288 -2.098 -1.065; C -1.191 -2.618 -1.962; C 0.698 -3.431 0.084; H 2.558 -1.745 -1.756; H 1.760 -2.981 -2.791; H 1.396 -1.231 -3.005; H -1.449 -1.846 -2.700; H -2.026 -2.708 -1.251; H -1.031 -3.580 -2.471; H 0.853 -4.382 -0.447; H 1.611 -3.159 0.633; H -0.121 -3.542 0.809", "run_times": ["ωB97X-D3(BJ) relaxations of a neutral species, with its vibrations, and its single points in four functionals and with spin–orbit coupling, and its ions at that structure, its Hartree–Fock orbitals and its dipole in small fields, in PySCF (17 atoms): 797 s on 8 vCPUs (AMD EPYC).", "ωB97X-D3(BJ) single points of a neutral and its cation, with the neutral's Hartree–Fock orbitals and G0W0 levels, in PySCF (17 atoms): 278 s on 8 vCPUs (AMD EPYC)."]}